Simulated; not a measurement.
{"formula": "AgCrF4", "space_group": "Pmna", "property": "electric field gradients and quadrupole couplings", "method": {"name": "r²SCAN+U (U = 1 eV on Cr)", "program": "dft", "known_error": "In our tests on 74 crystals, none a known magnet or with a U, 83 quadrupole couplings lay typically 10% from the measured ones, but small ones can be far off, and in four salts with nearly degenerate d orbitals Fe's Mössbauer splittings were mostly 1.6 to 3 times too large."}, "notes": ["The gradients are for atoms at rest. Vzz is the tensor's principal value of largest size. A coupling is the size of eQVzz/h, for the isotope's tabulated quadrupole moment Q (Stone, IAEA, INDC(NDS)-0833, 2021). A site's number counts its element's sites in the structure's order.", "The gradients are those of the magnetic state, whose order, uneven filling of the orbitals or slight distortion can give a site a gradient or an asymmetry that the structure's symmetry forbids. Where it makes a site's atoms differ, the largest is given. An NQR line leaves out the hyperfine field of that order, which would split it.", "The remaining notes are on the crystal's structure and ground state.", "In our tests on five chlorides and bromides, the gap in r²SCAN with a U was up to 1.5 eV too narrow. We have tested no fluoride, whose gap may be several eV too narrow.", "r²SCAN+U can choose the wrong magnetic order, or give one to a crystal that really has none."], "values": {"sites": {"Ag": {"Vzz_1e21_V_per_m2": -12.1, "asymmetry": 0.17}, "Cr": {"Vzz_1e21_V_per_m2": -5.21, "asymmetry": 0.12, "Vzz_axis": "towards a neighbouring F", "isotope": "53Cr", "quadrupole_coupling_size_MHz": 18.9, "highest_NQR_line_MHz": 9.48}, "F1": {"Vzz_1e21_V_per_m2": 11.1, "asymmetry": 0.29}, "F2": {"Vzz_1e21_V_per_m2": 10.9, "asymmetry": 0.13}}}, "structure": {"cell": {"a": 5.291, "b": 5.898, "c": 5.066}, "sites": [["Ag", "2a", 0, 0, 0], ["Cr", "2c", 0.5, 0.5, 0], ["F", "4g", 0.25, 0.3963, 0.25], ["F", "4h", 0, 0.2053, 0.638]], "relaxed_in": "r²SCAN+U (U = 1 eV on Cr)", "starting_structure": "a calculated one from the Open Quantum Materials Database"}, "ground_state": {"method": "r²SCAN+U", "program": "dft", "energy_above_hull_meV_per_atom": 31, "magnetic_order": "antiferromagnetic"}, "notes_on_the_results": {"notes": ["Among the atoms of Cr, Vzz lies along 2 different directions.", "By Löwdin's projections, Cr's d orbitals hold 4.04 electrons, and dxy + dx²−y² − (dxz + dyz)/2 − dz² is −0.08, with z along the axis of Vzz. These counts move charge from anions to cations, so they compare only between sites with like neighbours, and to about 0.03 electron. A positive imbalance makes Vzz more positive, but uneven p orbitals, which aren't counted, often outweigh it."]}, "run_times": {"this_property": ["r²SCAN+U single point with electric field gradients (12 atoms, 240 k-points, spin-polarised): 21 s on 16 vCPUs (AMD EPYC).", "r²SCAN+U single point (12 atoms, 240 k-points, spin-polarised): 26 s on 16 vCPUs (AMD EPYC).", "Together these used 13 vCPU-minutes."]}}